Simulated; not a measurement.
{"material": "amorphous Co₆₉P₂₄Mo₇", "nominal_atomic_percent": {"Co": 69.0, "Mo": 7.0, "P": 24.0}, "how_its_cells_were_made": "The learned potential PET-OMat-S 1.0 cooled 4 melts of about 100 atoms (starting temperature 1600 to 1700 K) at 17 to 19 K/ps, with its pressure corrected to DFT's, to 45% of their starting temperature, and then to 300 K in a few ps. VASP, in r²SCAN at one k-point, with collinear spin from a ferromagnetic start, then relaxed each glass's atoms and volume at 0 K. So fast a quench leaves more disorder than a real glass has, and the composition may really crystallise or unmix.", "cell": "Number 3 of 4. One cell's values scatter about the glass's.", "atoms_in_the_cell": {"Co": 68, "Mo": 7, "P": 24}, "structure": {"method": "A learned potential's quench, relaxed in r²SCAN by VASP.", "cubic_cell_side_angstrom": 10.361, "positions_angstrom": {"Co": [[0.67, 2.95, 5.9], [5.41, 1.49, 2.19], [8.66, 6.03, 0.47], [9.34, 3.61, 1.57], [0.83, 9.57, 3.14], [0.53, 10.25, 8.89], [5.42, 3.6, 3.42], [9.18, 3.26, 7.86], [3.02, 0.48, 8.78], [1.29, 2.92, 8.26], [0.3, 7.55, 1.71], [5.41, 1.41, 9.79], [7.15, 4.69, 1.93], [8.45, 6.29, 5.69], [9.46, 1.38, 3.4], [8.8, 9.93, 7.4], [9.76, 0.04, 1.36], [8.62, 1.83, 5.88], [0.2, 5.21, 4.55], [0.64, 6.02, 10.08], [5.17, 5.81, 2.18], [3.19, 2.58, 2.7], [8.45, 3.73, 3.97], [6.9, 9.55, 9.08], [2.89, 6.09, 1.06], [4.91, 3.66, 5.79], [3.76, 9.54, 6.47], [2.54, 3.94, 4.63], [5.28, 7.74, 8.59], [1.86, 9.63, 0.63], [7.27, 4.11, 6.22], [9.43, 7.48, 8.65], [9.81, 2.09, 10.05], [8.56, 8.54, 0.44], [4.3, 9.4, 10.26], [10.3, 10.24, 5.33], [6.83, 1.48, 4.22], [5.37, 7.9, 5.84], [8.0, 5.42, 8.25], [7.58, 10.0, 2.54], [5.47, 9.76, 3.89], [8.87, 5.97, 2.97], [7.45, 8.14, 4.41], [4.55, 8.18, 2.02], [4.36, 1.57, 4.63], [10.1, 7.66, 4.36], [4.19, 5.78, 4.76], [3.38, 8.19, 4.27], [7.51, 3.48, 10.17], [3.02, 4.73, 6.99], [7.51, 1.21, 0.57], [1.11, 1.46, 1.89], [2.67, 7.52, 9.39], [3.41, 7.14, 7.1], [1.63, 1.56, 4.24], [7.47, 7.83, 7.13], [6.29, 5.69, 10.15], [7.45, 1.58, 8.33], [6.62, 5.52, 4.29], [4.67, 1.56, 7.29], [1.84, 0.8, 6.69], [7.01, 7.27, 1.93], [3.43, 1.39, 0.64], [3.54, 2.99, 8.99], [1.93, 6.29, 3.35], [1.48, 8.27, 6.01], [4.15, 5.48, 9.09], [0.63, 3.38, 3.22]], "Mo": [[3.31, 0.03, 2.68], [1.77, 3.66, 0.64], [0.4, 5.74, 7.3], [5.84, 3.69, 8.38], [4.74, 3.67, 0.74], [5.68, 5.81, 7.04], [6.5, 10.05, 6.31]], "P": [[9.64, 4.33, 9.67], [2.96, 2.62, 6.42], [8.8, 0.06, 9.57], [7.41, 2.51, 2.34], [8.25, 10.21, 4.67], [2.26, 9.97, 4.9], [9.34, 4.29, 6.0], [1.52, 1.44, 10.04], [5.47, 7.39, 3.75], [2.39, 8.1, 2.22], [2.14, 9.01, 7.92], [7.37, 7.38, 9.34], [2.11, 4.98, 8.96], [10.17, 1.28, 7.27], [6.43, 2.16, 6.27], [4.98, 9.96, 8.27], [3.39, 4.72, 2.7], [5.74, 9.9, 1.38], [0.54, 8.21, 9.98], [9.73, 8.07, 6.56], [4.63, 7.07, 0.2], [8.89, 8.31, 2.63], [2.04, 6.17, 5.53], [0.48, 5.36, 1.94]]}}, "density": {"method": "The volume that VASP's r²SCAN gave after the learned potential's quench.", "known_error": "Against 31 measured amorphous metals it was 3% high on average, and its root-mean-square error in a change was 9%.", "g_per_cm3": 8.1}}